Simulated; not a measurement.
{"formula": "Cu2NiSn", "space_group": "Fm-3m", "property": "relaxed structure and ground state", "method": {"name": "r²SCAN", "program": "dft", "spin_orbit_shift_from": {"band gap": "r²SCAN+SOC", "formation energy": "r²SCAN+SOC"}, "in_general": "The crystal is relaxed with density functional theory in a plane-wave PAW code, using r²SCAN, a meta-GGA functional, with spin. DFT starts from a learned potential's guess (PET-MAD or PET-OMat) where that lies near the starting structure, and from the starting structure too where the guess goes far. A few collinear magnetic orders are tried wherever a moment survives, and the relaxation keeps the starting symmetry unless such an order lowers it. All this is at 0 K, for perfectly ordered crystals, without zero-point energy, spin–orbit coupling, a Hubbard U or long-range dispersion forces.", "caveats": ["Grey tin, the reference for Sn, really lies about 0.02 eV per atom below white tin, the metal (Mehl et al., arXiv:2010.07168), and r²SCAN makes that 0.13. So a metal's formation energy can be about 0.1 eV too high for each Sn atom, as our fit to measured intermetallics also finds, with a wide scatter. That changes its energy above competing phases only as far as elemental Sn is one of those competing phases."]}, "notes": ["Grey tin, the reference for Sn, really lies about 0.02 eV per atom below white tin, the metal (Mehl et al., arXiv:2010.07168), and r²SCAN makes that 0.13. So a metal's formation energy can be about 0.1 eV too high for each Sn atom, as our fit to measured intermetallics also finds, with a wide scatter. That changes its energy above competing phases only as far as elemental Sn is one of those competing phases."], "values": {"volume_Å3_per_atom": 13.49, "density_g_per_cm3": 9.37, "formation_energy_eV_per_atom": 0.076, "cohesive_energy_eV_per_atom": 3.85, "band_gap_eV": 0.0, "formation_energy_with_spin_orbit_eV_per_atom": 0.078, "band_gap_with_spin_orbit_eV": 0.0, "magnetic_order": "none"}, "structure": {"cell": {"a": 5.998}, "sites": [["Cu", "8c", 0.25, 0.25, 0.25], ["Ni", "4a", 0, 0, 0], ["Sn", "4b", 0.5, 0.5, 0.5]], "relaxed_in": "r²SCAN", "starting_structure": "a calculated one from the Materials Project", "before_relaxation": {"space_group": "Fm-3m", "cell": {"a": 6.051}, "sites": [["Cu", "8c", 0.25, 0.25, 0.25], ["Ni", "4a", 0, 0, 0], ["Sn", "4b", 0.5, 0.5, 0.5]]}}, "notes_on_the_results": {"notes": ["Relaxed Cu₂NiSn: space group Fm-3m, 4 atoms in the primitive cell, 13.49 Å³ per atom, 9.37 g/cm³", "Neighbours: Cu has 4 Ni at 2.60 Å, 4 Sn at 2.60 Å and 6 Cu at 3.00 Å. Ni has 8 Cu at 2.60 Å and 6 Sn at 3.00 Å. Sn has 8 Cu at 2.60 Å and 6 Ni at 3.00 Å.", "Formation energy: 0.076 eV per atom, from fcc Cu (space group Fm-3m), ferromagnetic fcc Ni (space group Fm-3m) and grey Sn (space group Fd-3m).", "Magnetism: no moments. No lower state came from starting with parallel or opposed spins.", "Band gap (r²SCAN): none, so it is a metal. The density of states at the Fermi level, averaged over about 0.1 eV, is 0.40 per eV per atom.", "In r²SCAN it is a metal with spin–orbit coupling and without it. The coupling raises the density of states at the Fermi level by 0.01 per eV per atom, to 0.41.", "In r²SCAN the coupling raises the formation energy by 0.002 eV per atom, to 0.078."]}, "run_times": {"this_calculation": ["The learned potential PET-OMat, first guess at the structure, which DFT may not use (4 atoms): 7 s on 4 vCPUs (Intel Xeon).", "r²SCAN single point, 8 runs: from 3 s (4 atoms, 9×9×9 k-mesh, spin-polarised, light settings) to 8 s (8 atoms, 432 k-points, spin-polarised, light settings) on 4 vCPUs (AMD EPYC), summing to 35 s.", "r²SCAN relaxation, 2 runs (4 atoms): 4 s (9×9×9 k-mesh, 5 steps) and 7 s (16×16×16 k-mesh, 4 steps) on 4 vCPUs (AMD EPYC).", "r²SCAN single point with band energies (4 atoms, 9×9×9 k-mesh, bands at 145 k-points): 7 s on 4 vCPUs (AMD EPYC).", "r²SCAN single point with density of states (4 atoms, 14×14×14 k-mesh): 4 s on 4 vCPUs (AMD EPYC).", "r²SCAN+SOC single point with density of states (4 atoms, 14×14×14 k-mesh): 5 s on 16 vCPUs (AMD EPYC).", "Together these used 5.6 vCPU-minutes."]}}